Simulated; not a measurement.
{"formula": "LiSrCeS3", "space_group": "Pnma", "property": "band gap", "method": {"name": "HSE06, without phonons or spin–orbit coupling", "program": "dft", "known_error": "We have no test on such magnets, and in our tests on 44 magnetic insulators of 3d metals HSE06 missed the measured gap by 0.7 eV on average."}, "notes": ["Whether the gap is direct is judged in the zone of the magnetic cell, which is twice as large as the crystal's primitive cell and folds its bands.", "The remaining notes are on the crystal's structure and ground state.", "r²SCAN leaves the 4f electron of trivalent Ce at the Fermi level, which can make an insulator a metal. A partly filled 4f shell has several states in r²SCAN, and a calculation can end in one that is up to 0.1 eV per atom above the lowest.", "r²SCAN can choose the wrong magnetic order, or give one to a crystal that really has none."], "caution": "Some of these results are doubtful; see the notes after them.", "values": {"band_gap_eV": 2.72, "gap_type": "direct", "least_direct_gap_eV": 2.72}, "structure": {"cell": {"a": 11.224, "b": 4.186, "c": 11.498}, "sites": [["Li", "4c", 0.249, 0.25, 0.2114], ["Sr", "4c", 0.3211, 0.25, 0.4936], ["Ce", "4c", 0.4927, 0.25, 0.819], ["S", "4c", 0.0497, 0.25, 0.1448], ["S", "4c", 0.2263, 0.25, 0.8029], ["S", "4c", 0.3853, 0.25, 0.0566]], "relaxed_in": "r²SCAN", "starting_structure": "a calculated one from the Open Quantum Materials Database"}, "ground_state": {"method": "r²SCAN", "program": "dft", "energy_above_hull_meV_per_atom": 0, "band_gap_eV": 0.86, "magnetic_order": "antiferromagnetic", "kind_of_order_is_decided_in_this_method": false}, "notes_on_the_results": {"notes": ["HSE06's result is from a start with the d or f orbitals filled another way.", "From the usual start a spin shrank or turned over, and the run ended within 1 meV per atom of it, with no atom moved.", "The remaining notes are on the crystal's structure and ground state.", "The magnetic order is undecided, since the states that were compared may fill their orbitals differently."]}, "run_times": {"this_property": ["HSE06 single point with band energies, with its SCF unconverged (48 atoms, 6 k-points, bands at 6 k-points, spin-polarised): 2.9 min on 32 vCPUs (AMD EPYC).", "HSE06 single point with band energies, 2 runs (48 atoms, 6 k-points, bands at 6 k-points, spin-polarised): 37 to 44 min each on 32 vCPUs.", "PBEsol+U single point, with its SCF unconverged, 2 runs (48 atoms, 4 k-points, spin-polarised): 6.9 to 7.1 min each on 4 vCPUs (Intel Xeon).", "PBEsol+U single point (48 atoms, 4 k-points, spin-polarised): 8.5 min on 16 vCPUs (AMD EPYC).", "PBEsol+U single point (48 atoms, 4 k-points, spin-polarised): 98 s on 4 vCPUs (AMD EPYC).", "PBEsol+U search for the lowest filling of the orbitals (48 atoms, 4 k-points, spin-polarised, light settings): 7.4 min on 4 vCPUs (AMD EPYC).", "Together these used 49 vCPU-hours."]}}